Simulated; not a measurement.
{"formula": "MgCo2F6", "space_group": "R3", "property": "band gap", "method": {"name": "HSE06, without phonons or spin–orbit coupling", "program": "dft", "known_error": "In our tests on 44 magnetic insulators of 3d metals, HSE06 missed the measured gap, mostly an edge of absorption, by 0.7 eV on average, and was usually too wide."}, "notes": ["Whether the gap is direct is judged in the zone of the magnetic cell, which is twice as large as the crystal's primitive cell and folds its bands.", "Excitations within a partly filled d shell can absorb light far below this gap.", "The remaining notes are on the crystal's structure and ground state.", "r²SCAN+U can choose the wrong magnetic order, or give one to a crystal that really has none."], "values": {"band_gap_eV": 4.8, "gap_type": "direct", "least_direct_gap_eV": 4.8, "sizes_of_the_largest_moments_within_atomic_spheres_μB": {"Co": 2.66}}, "structure": {"cell": {"a": 5.224, "c": 13.947}, "sites": [["Mg", "3a", 0, 0, 0], ["Co", "3a", 0, 0, 0.3029], ["Co", "3a", 0, 0, 0.5052], ["F", "9b", 0.0275, 0.3444, 0.5808], ["F", "9b", 0.0648, 0.7131, 0.0706]], "relaxed_in": "r²SCAN+U (U = 2.3 eV on Co)", "starting_structure": "a calculated one from the Alexandria database"}, "ground_state": {"method": "r²SCAN+U", "program": "dft", "energy_above_hull_meV_per_atom": 90, "band_gap_eV": 3.66, "magnetic_order": "antiferromagnetic"}, "run_times": {"this_property": ["HSE06 single point (18 atoms, 32 k-points, spin-polarised): 23 s on 16 vCPUs (AMD EPYC)."]}}